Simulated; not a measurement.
{"formula": "ZnIr2S4", "space_group": "Fd-3m", "property": "orbital make-up of the electronic states", "method": {"name": "r²SCAN, with Löwdin's projections of the states", "program": "our DFT code", "known_error": "In our tests on 61 crystals, our DFT code and VASP agreed within 0.05 eV on a centre and 1 point on a share nine times in ten, but another choice of orbitals often changes a share by 10 to 60% of itself, and typically moves a centre by 0.1 eV, or by 0.3 for an early metal's d and 0.7 for a metal's p."}, "notes": ["Our DFT code projects the states on free atoms' orbitals, made orthogonal by Löwdin's method, and our own script averages over energy, so counts and shares are approximate.", "A shell's centre is the mean energy of the middle 80% of its filled states, over all its element's atoms, and its marks are the means around their 10% and 90% points. Its count includes its share of the bonds, so a formally empty shell has one too.", "In our tests against measurement (in arXiv:1505.05245 and arXiv:2007.11150), r²SCAN put the d states of Zn and Cd 1.6 to 3.2 eV too high.", "Energies are from the valence-band top, and states are counted down to −12 eV, or −17 for Zn 3d and S 3p. A shell may have gaps between its marks, so its centre is a mean and needn't be a level. Weight in a distant band can pull a mark far out, and the centre too.", "The shares of the highest filled and the lowest empty state are means over any states that are degenerate with them. Those within 0.3 eV can differ, since a flatter band nearby can outweigh that state.", "The rest of the states lies in shells that aren't named, such as most elements' outer s, or in no orbital, as between the atoms. Most metals' empty p shells aren't projected on, so their neighbours' counts and shares take in part of that weight.", "These states are calculated without spin–orbit coupling, which would split Ir 5d.", "The remaining notes are on the crystal's structure and ground state.", "The gap in r²SCAN is typically 20 to 30% too narrow, by our tests."], "structure": {"origin_choice": 2, "cell": {"a": 9.996}, "sites": [["Zn", "8a", 0.125, 0.125, 0.125], ["Ir", "16d", 0.5, 0.5, 0.5], ["S", "32e", 0.2633, 0.2633, 0.2633]], "relaxed_in": "r²SCAN", "starting_structure": "a calculated one from the Open Quantum Materials Database"}, "values": {"filled_shells": {"Zn 3d": {"electrons_per_atom": 10.0, "centre_eV": -7.24, "lower_mark_eV": -7.5, "upper_mark_eV": -6.2}, "Ir 5d": {"electrons_per_atom": 7.6, "centre_eV": -2.78, "lower_mark_eV": -5.9, "upper_mark_eV": -0.7}, "S 3p": {"electrons_per_atom": 4.6, "centre_eV": -4.29, "lower_mark_eV": -6.9, "upper_mark_eV": -1.1}}, "shares_within_0.3_eV_of_the_valence_band_top_percent": {"Ir 5d": 53, "S 3p": 44, "the rest": 3}, "shares_within_0.3_eV_of_the_conduction_band_bottom_percent": {"Ir 5d": 44, "S 3p": 30, "the rest": 26}, "shares_of_the_highest_filled_state_percent": {"Ir 5d": 58, "S 3p": 40, "the rest": 2}, "shares_of_the_lowest_empty_state_percent": {"Ir 5d": 49, "S 3p": 18, "the rest": 33}}, "ground_state": {"method": "r²SCAN", "program": "our DFT code", "energy_above_hull_meV_per_atom": 3, "magnetic_order": "none"}, "run_times": {"this_property": ["Our DFT code, r²SCAN single point with density of states (14 atoms, 5×5×5 k-mesh, 10×10×10 k-mesh for the density of states): 8 s on 16 vCPUs (AMD EPYC)."]}}